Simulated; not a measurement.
{"formula": "La2NiO3F2", "space_group": "Cccm", "property": "vacancy", "of": {"defect": "Ni vacancy", "charge": 0}, "method": {"name": "r²SCAN+U (U = 2.4 eV on Ni) supercell, relaxed in a fixed cell", "program": "dft", "known_error": ""}, "notes": ["It is in an antiferromagnetic supercell of 96 atoms that repeats every 11.3 Å.", "With a U, the energy of elemental Ni has a shift that is fitted to measured formation enthalpies.", "In the compound the chemical potential of Ni is at most its element's, and wherever it is lower, the vacancy costs less by as much.", "Only the neutral defect was calculated, though in a crystal with a gap a charged one may cost less.", "The remaining notes are on the crystal's structure and ground state.", "In our tests on oxides of divalent Mn or Ni, the gap in r²SCAN with a U was mostly too narrow, by up to 1.8 eV.", "r²SCAN+U can choose the wrong magnetic order, or give one to a crystal that really has none."], "values": {"formation_energy_with_its_atom_put_in_its_element_eV": 2.97, "element_as": "Ni's fitted energy", "change_of_net_moment_muB": 0.0}, "structure": {"cell": {"a": 5.802, "b": 12.98, "c": 5.65}, "sites": [["La", "8l", 0.2153, 0.8912, 0], ["Ni", "4e", 0.25, 0.25, 0], ["O", "4a", 0, 0, 0.25], ["O", "8h", 0, 0.2265, 0.25], ["F", "8l", 0.1381, 0.4094, 0]], "relaxed_in": "r²SCAN+U (U = 2.4 eV on Ni)", "starting_structure": "a calculated one from the Open Quantum Materials Database"}, "ground_state": {"method": "r²SCAN+U", "program": "dft", "energy_above_hull_meV_per_atom": 108, "magnetic_order": "antiferromagnetic"}, "notes_on_the_results": {"notes": ["Relaxing moves the nearest atoms: 4 O by 0.14 to 0.25 Å outwards; 2 F by 0.33 Å outwards. The distances that shorten by 0.4 Å or more, to under 3.6 Å, are 2 F–F from 3.68 to 3.14 Å.", "The crystal's gap in r²SCAN+U is 3.24 eV, and the vacancy leaves 2.0 empty states in it, about 0.8 eV above the valence band, and 4.0 empty states in it, about 2.3 eV above the valence band. Further empty levels lie down to about 0.2 eV under the conduction band.", "If Ni's charge in the crystal is +2, as was assumed, its vacancy leaves two holes. A U can hold them on single atoms, so relaxations were started with them on chosen atoms, and with none chosen. In the lowest, they go partly to 2 Ni at 4.0 Å from the empty site. The moment within those atoms' spheres is 1.1 μB, against 1.7 in the crystal. Of the three starts, two ended in that state. The start with none chosen ended with them on no single atom with a U, 0.34 eV higher. No start put a lone hole on a single anion. Other placements may be lower.", "The vacancy is set against the supercell relaxed without it, which lies 0.06 eV under the undistorted crystal. A learned potential (PET-OMat) gave DFT its first guess. It also pushed the atoms around this vacancy to look for other minima, and the lowest that it reached in that way led DFT to the same energy as another starting structure. Two further starting structures for DFT had a new bond between two of the vacancy's anions. Those gave no clearly lower form. Also relaxed: the same site from a starting structure with bonded anions, 1.50 eV higher (its largest move is O's 1.37 Å and its shortest new contact is O–O at 1.49 Å)."]}, "run_times": {"this_property": ["The learned potential PET-OMat, relaxations of a supercell with a vacancy (95 atoms, 1 defect position): 81 s on 16 vCPUs (AMD EPYC).", "r²SCAN+U relaxation in a fixed cell, 13 runs (8 k-points, spin-polarised): from 45 s (95 atoms, 5 steps) to 31 min (95 atoms, 16 steps) on 16 vCPUs, summing to 90 min.", "r²SCAN+U single point (16 atoms, 48 k-points, spin-polarised): 18 s on 4 vCPUs (Intel Xeon).", "r²SCAN+U single point, 3 runs (spin-polarised): from 14 s (16 atoms, 96 k-points) to 3.1 min (95 atoms, 16 k-points) on 16 vCPUs (Intel Xeon), summing to 5.0 min.", "Together these used 26 vCPU-hours.", "Its runs, timed or not, include those on the perfect crystal, but not any shared ones behind its element's energy."]}}